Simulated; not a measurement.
{"formula": "C16H17NO2S", "space_group": "P2_1", "property": "electric field gradients and quadrupole couplings", "method": {"name": "r²SCAN+rVV10", "program": "dft", "known_error": "In our tests on 74 crystals, 83 quadrupole couplings of various elements lay typically 10% from the measured ones, and within 25% four times in five, though small ones can be far off."}, "notes": ["The gradients are for atoms at rest. Vzz is the tensor's principal value of largest size. A coupling is the size of eQVzz/h, for the isotope's tabulated quadrupole moment Q (Stone, IAEA, INDC(NDS)-0833, 2021). A site's number counts its element's sites in the structure's order.", "Our tests had no ²H, and no ¹⁴N in a molecule. Where water or a CH₃, NH₃ or NH₄ group turns, a measured coupling is an average, and can be far smaller.", "The remaining notes are on the crystal's structure and ground state.", "In a crystal of molecules, the gap in r²SCAN+rVV10 was typically 35 to 45% narrower than by G₀W₀ in our tests."], "caution": "Some of these results are doubtful; see the notes after them.", "values": {"sites": {"C1": {"Vzz_1e21_V_per_m2": -2.07, "asymmetry": 0.25}, "C2": {"Vzz_1e21_V_per_m2": 3.48, "asymmetry": 0.26}, "C3": {"Vzz_1e21_V_per_m2": 3.21, "asymmetry": 0.23}, "C4": {"Vzz_1e21_V_per_m2": 2.85, "asymmetry": 0.04}, "C5": {"Vzz_1e21_V_per_m2": 3.16, "asymmetry": 0.31}, "C6": {"Vzz_1e21_V_per_m2": 3.09, "asymmetry": 0.18}, "C7": {"Vzz_1e21_V_per_m2": 3.62, "asymmetry": 0.18}, "C8": {"Vzz_1e21_V_per_m2": 2.8, "asymmetry": 0.03}, "C9": {"Vzz_1e21_V_per_m2": 0.86, "asymmetry": 0.46}, "C10": {"Vzz_1e21_V_per_m2": -0.88, "asymmetry": 0.71}, "C11": {"Vzz_1e21_V_per_m2": 2.79, "asymmetry": 0.19}, "C12": {"Vzz_1e21_V_per_m2": 2.79, "asymmetry": 0.4}, "C13": {"Vzz_1e21_V_per_m2": 3.07, "asymmetry": 0.12}, "C14": {"Vzz_1e21_V_per_m2": 2.86, "asymmetry": 0.13}, "C15": {"Vzz_1e21_V_per_m2": 2.99, "asymmetry": 0.19}, "C16": {"Vzz_1e21_V_per_m2": 3.0, "asymmetry": 0.03}, "H1": {"Vzz_1e21_V_per_m2": 2.75, "asymmetry": 0.06, "isotope": "2H", "quadrupole_coupling_size_MHz": 0.19, "highest_NQR_line_MHz": 0.146}, "H2": {"Vzz_1e21_V_per_m2": 2.92, "asymmetry": 0.06, "isotope": "2H", "quadrupole_coupling_size_MHz": 0.201, "highest_NQR_line_MHz": 0.154}, "H3": {"Vzz_1e21_V_per_m2": 2.8, "asymmetry": 0.05, "isotope": "2H", "quadrupole_coupling_size_MHz": 0.193, "highest_NQR_line_MHz": 0.147}, "H4": {"Vzz_1e21_V_per_m2": 2.79, "asymmetry": 0.07, "isotope": "2H", "quadrupole_coupling_size_MHz": 0.193, "highest_NQR_line_MHz": 0.148}, "H5": {"Vzz_1e21_V_per_m2": 2.86, "asymmetry": 0.06, "isotope": "2H", "quadrupole_coupling_size_MHz": 0.198, "highest_NQR_line_MHz": 0.151}, "H6": {"Vzz_1e21_V_per_m2": 2.89, "asymmetry": 0.06, "isotope": "2H", "quadrupole_coupling_size_MHz": 0.2, "highest_NQR_line_MHz": 0.153}, "H7": {"Vzz_1e21_V_per_m2": 2.77, "asymmetry": 0.04, "isotope": "2H", "quadrupole_coupling_size_MHz": 0.192, "highest_NQR_line_MHz": 0.146}, "H8": {"Vzz_1e21_V_per_m2": 2.85, "asymmetry": 0.07, "isotope": "2H", "quadrupole_coupling_size_MHz": 0.197, "highest_NQR_line_MHz": 0.151}, "H9": {"Vzz_1e21_V_per_m2": 2.84, "asymmetry": 0.07, "isotope": "2H", "quadrupole_coupling_size_MHz": 0.196, "highest_NQR_line_MHz": 0.15}, "H10": {"Vzz_1e21_V_per_m2": 2.72, "asymmetry": 0.01, "isotope": "2H", "quadrupole_coupling_size_MHz": 0.188, "highest_NQR_line_MHz": 0.142}, "H11": {"Vzz_1e21_V_per_m2": 2.77, "asymmetry": 0.03, "isotope": "2H", "quadrupole_coupling_size_MHz": 0.192, "highest_NQR_line_MHz": 0.145}, "H12": {"Vzz_1e21_V_per_m2": 2.82, "asymmetry": 0.06, "isotope": "2H", "quadrupole_coupling_size_MHz": 0.195, "highest_NQR_line_MHz": 0.149}, "H13": {"Vzz_1e21_V_per_m2": 2.71, "asymmetry": 0.03, "isotope": "2H", "quadrupole_coupling_size_MHz": 0.187, "highest_NQR_line_MHz": 0.142}, "H14": {"Vzz_1e21_V_per_m2": 2.74, "asymmetry": 0.03, "isotope": "2H", "quadrupole_coupling_size_MHz": 0.19, "highest_NQR_line_MHz": 0.144}, "H15": {"Vzz_1e21_V_per_m2": 2.88, "asymmetry": 0.06, "isotope": "2H", "quadrupole_coupling_size_MHz": 0.199, "highest_NQR_line_MHz": 0.152}, "H16": {"Vzz_1e21_V_per_m2": 2.8, "asymmetry": 0.06, "isotope": "2H", "quadrupole_coupling_size_MHz": 0.193, "highest_NQR_line_MHz": 0.148}, "H17": {"Vzz_1e21_V_per_m2": 2.84, "asymmetry": 0.07, "isotope": "2H", "quadrupole_coupling_size_MHz": 0.197, "highest_NQR_line_MHz": 0.151}, "O1": {"Vzz_1e21_V_per_m2": 12.0, "asymmetry": 0.06, "isotope": "17O", "quadrupole_coupling_size_MHz": 7.46, "highest_NQR_line_MHz": 2.24}, "O2": {"Vzz_1e21_V_per_m2": 11.7, "asymmetry": 0.09, "isotope": "17O", "quadrupole_coupling_size_MHz": 7.24, "highest_NQR_line_MHz": 2.17}, "N": {"Vzz_1e21_V_per_m2": 7.5, "asymmetry": 0.82, "Vzz_axis": "at 43° to its shortest bond (to C)", "isotope": "14N", "quadrupole_coupling_size_MHz": 3.7, "highest_NQR_line_MHz": 3.53}, "S": {"Vzz_1e21_V_per_m2": 3.57, "asymmetry": 0.31, "isotope": "33S", "quadrupole_coupling_size_MHz": 5.99, "highest_NQR_line_MHz": 3.04}}}, "structure": {"cell": {"a": 7.115, "b": 12.45, "c": 7.988, "beta": 102.8}, "sites": [["C", "2a", 0.0004, 0, 0.363], ["C", "2a", 0.0204, 0.2083, 0.9916], ["C", "2a", 0.0356, 0.5552, 0.4957], ["C", "2a", 0.0519, 0.0204, 0.6677], ["C", "2a", 0.1012, 0.2259, 0.1755], ["C", "2a", 0.1204, 0.9105, 0.3839], ["C", "2a", 0.1779, 0.9329, 0.6927], ["C", "2a", 0.2076, 0.8774, 0.5487], ["C", "2a", 0.2829, 0.9026, 0.8702], ["C", "2a", 0.3071, 0.2593, 0.2436], ["C", "2a", 0.3379, 0.3033, 0.555], ["C", "2a", 0.3726, 0.2318, 0.4308], ["C", "2a", 0.3946, 0.2789, 0.7287], ["C", "2a", 0.4652, 0.1348, 0.4831], ["C", "2a", 0.4769, 0.6104, 0.3431], ["C", "2a", 0.4872, 0.1819, 0.78], ["H", "2a", -0.0006, 0.2513, 0.2508], ["H", "2a", 0.0227, 0.0612, 0.7788], ["H", "2a", 0.1121, 0.2179, 0.9009], ["H", "2a", 0.1324, 0.7228, 0.0567], ["H", "2a", 0.1328, 0.6232, 0.5142], ["H", "2a", 0.1459, 0.8678, 0.2728], ["H", "2a", 0.1961, 0.9202, 0.9636], ["H", "2a", 0.267, 0.3792, 0.5146], ["H", "2a", 0.3018, 0.808, 0.5655], ["H", "2a", 0.3156, 0.346, 0.2242], ["H", "2a", 0.3231, 0.8179, 0.8779], ["H", "2a", 0.3668, 0.3355, 0.8237], ["H", "2a", 0.3977, 0.2197, 0.1681], ["H", "2a", 0.4156, 0.9498, 0.9073], ["H", "2a", 0.4035, 0.5351, 0.3032], ["H", "2a", 0.4683, 0.6618, 0.085], ["H", "2a", 0.4933, 0.0791, 0.3869], ["O", "2a", 0.1446, 0.4574, 0.9628], ["O", "2a", 0.267, 0.6151, 0.8302], ["N", "2a", 0.0744, 0.1148, 0.1081], ["S", "2a", 0.1075, 0.5458, 0.8434]], "relaxed_in": "r²SCAN+rVV10", "starting_structure": "a measured one from the Crystallography Open Database"}, "ground_state": {"method": "r²SCAN+rVV10", "program": "dft", "energy_above_hull_meV_per_atom": 207, "magnetic_order": "none"}, "notes_on_the_results": {"notes": ["By Löwdin's projections, N's p orbital along the axis of Vzz holds 1.09 electrons, and the two across it 1.44 each on average. These counts move charge from anions to cations, so they compare only between sites with like neighbours, and to about 0.03 electron. In our tests such counts followed large changes of a gradient, but not always those of about 10%.", "Where the asymmetry is near 1, Vzz's sign and axis say little."]}, "run_times": {"this_property": ["r²SCAN+rVV10 single point with electric field gradients (74 atoms, 60 k-points): 33 s on 16 vCPUs (AMD EPYC).", "r²SCAN+rVV10 single point (74 atoms, 60 k-points): 55 s on 16 vCPUs (AMD EPYC).", "Together these used 23 vCPU-minutes."]}}